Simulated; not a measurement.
{"formula": "MnAuSb2", "space_group": "Pm", "property": "electric field gradients and quadrupole couplings", "method": {"name": "r²SCAN", "program": "dft", "known_error": "These runs use the DFT code's usual PAW data, as the ground state did."}, "notes": ["The gradients are for atoms at rest. Vzz is the tensor's principal value of largest size. A coupling is the size of eQVzz/h, for the isotope's tabulated quadrupole moment Q (Stone, IAEA, INDC(NDS)-0833, 2021). A site's number counts its element's sites in the structure's order.", "Spin–orbit coupling is left out, which can move the gradients at and beside Au and Sb. In our tests it moved some heavy elements' by next to nothing, and Bi's in Bi₂Se₃ by over half.", "The gradients are those of the magnetic state, whose order, uneven filling of the orbitals or slight distortion can give a site a gradient or an asymmetry that the structure's symmetry forbids. Where it makes a site's atoms differ, the largest is given. An NQR line leaves out the hyperfine field of that order, which would split it.", "The remaining notes are on the crystal's structure and ground state.", "r²SCAN can give a metal moments that are too large, or that the real one lacks, and can choose the wrong order."], "caution": "Some of these results are doubtful; see the notes after them.", "values": {"sites": {"Mn": {"Vzz_1e21_V_per_m2": -1.72, "asymmetry": 0.38, "isotope": "55Mn", "quadrupole_coupling_size_MHz": 13.7, "highest_NQR_line_MHz": 4.0}, "Au": {"Vzz_1e21_V_per_m2": -2.97, "asymmetry": 0.17, "Vzz_axis": "at 38° to its shortest bond (to Sb)", "isotope": "197Au", "quadrupole_coupling_size_MHz": 39.3, "highest_NQR_line_MHz": 19.8}, "Sb1": {"Vzz_1e21_V_per_m2": -23.9, "asymmetry": 0.01, "isotope": "121Sb", "quadrupole_coupling_size_MHz": 314, "highest_NQR_line_MHz": 94.1}, "Sb2": {"Vzz_1e21_V_per_m2": 24.6, "asymmetry": 0.05, "isotope": "121Sb", "quadrupole_coupling_size_MHz": 323, "highest_NQR_line_MHz": 96.9}}}, "structure": {"cell": {"a": 4.132, "b": 3.915, "c": 5.598, "beta": 104.08}, "sites": [["Mn", "1a", 0, 0, 0], ["Au", "1b", 0.3232, 0.5, 0.3833], ["Sb", "1a", 0.8514, 0, 0.4739], ["Sb", "1b", 0.4659, 0.5, 0.9068]], "relaxed_in": "r²SCAN", "starting_structure": "a calculated one from the Alexandria database"}, "ground_state": {"method": "r²SCAN", "program": "dft", "energy_above_hull_meV_per_atom": 117, "magnetic_order": "ferromagnetic"}, "notes_on_the_results": {"notes": ["By Löwdin's projections in the DFT code, Au's d orbitals hold 9.63 electrons, and dxy + dx²−y² − (dxz + dyz)/2 − dz² is +0.02, with z along the axis of Vzz. These counts move charge from anions to cations, so they compare only between sites with like neighbours, and to about 0.03 electron. A positive imbalance makes Vzz more positive, but uneven p orbitals, which aren't counted, often outweigh it.", "The gradient at Au is less sure than the known error says. Those of linear gold(I) were 11 to 38% too small, and those of square-planar gold(III) up to 1.9 mm/s off, most of all where the measured one is near zero.", "At Mn, Sb1 and Sb2, a coarser mesh of k-points may change the gradient by up to a quarter, or by 0.04 × 10²¹ V/m² where it is small.", "The remaining notes are on the crystal's structure and ground state.", "The crystal's relaxation moved far from the starting structure."]}, "run_times": {"this_property": ["r²SCAN single point with electric field gradients (4 atoms, 11,400 k-points, spin-polarised): 13 min on 16 vCPUs (Intel Xeon).", "r²SCAN single point with electric field gradients on a coarser k-mesh as a check (4 atoms, 4,500 k-points, spin-polarised): 76 s on 16 vCPUs (Intel Xeon).", "r²SCAN single point (4 atoms, 2,304 k-points, spin-polarised): 2.4 min on 16 vCPUs (Intel Xeon).", "Together these used 4.6 vCPU-hours."]}}